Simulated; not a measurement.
{"formula": "CaGdPt2", "space_group": "P4/mmm", "property": "orbital make-up of the electronic states", "method": {"name": "r²SCAN, with Löwdin's projections of the states", "program": "our DFT code", "known_error": "In our tests on 61 crystals, our DFT code and VASP agreed within 0.05 eV on a centre and 1 point on a share nine times in ten, but another choice of orbitals often changes a share by 10 to 60% of itself, and typically moves a centre by 0.1 eV, or by 0.3 for an early metal's d and 0.7 for a metal's p."}, "notes": ["Our DFT code projects the states on free atoms' orbitals, made orthogonal by Löwdin's method, and our own script averages over energy, so counts and shares are approximate.", "A shell's centre is the mean energy of the middle 80% of its filled states, over all its element's atoms, and its marks are the means around their 10% and 90% points. Its count includes its share of the bonds, so a formally empty shell has one too.", "r²SCAN puts Gd's filled 4f states about 3 eV too high, and its empty ones too low.", "Energies are from the Fermi level, and states are counted down to −12 eV, or −17 for Gd 5d. A shell may have gaps between its marks, so its centre is a mean and needn't be a level. Weight in a distant band can pull a mark far out, and the centre too.", "Densities of states are of both spins, and are converged to about 5%, except beside narrow peaks and in dips. Those at the Fermi level are averaged over about 0.1 eV, so beside a steep edge they take in its tail.", "The rest of the states lies in shells that aren't named, such as most elements' outer s, or in no orbital, as between the atoms. Most metals' empty p shells aren't projected on, so their neighbours' counts and shares take in part of that weight.", "The empty d shell of Ca is projected on for the shares, and not for the counts.", "The d shells of Ca and Gd are wide enough to take in part of the neighbours' states, so their weight in the filled states and at the Fermi level can be too high.", "These states are calculated without spin–orbit coupling, which would split Gd 4f and Pt 5d.", "The remaining notes are on the crystal's structure and ground state.", "r²SCAN can choose the wrong magnetic order in a metal."], "caution": "The crystal's structure or ground state is in some doubt; see the notes after the results.", "values": {"filled_shells": {"Gd 5d": {"electrons_per_atom": 2.2, "centre_eV": -3.24, "lower_mark_eV": -4.8, "upper_mark_eV": -0.6}, "Gd 4f": {"electrons_per_atom": 7.1, "centre_eV": -5.23, "lower_mark_eV": -5.3, "upper_mark_eV": -5.0}, "Pt 5d": {"electrons_per_atom": 9.2, "centre_eV": -3.16, "lower_mark_eV": -4.2, "upper_mark_eV": -2.1}}, "states_at_the_fermi_level_per_eV_per_atom": 0.38, "mean_states_per_eV_per_atom_in_ranges_from_the_fermi_level": {"−1.5 to 0 eV": 0.34, "−0.3 to 0 eV": 0.38, "0 to 0.3 eV": 0.43, "0 to 1.5 eV": 0.58}, "shares_at_the_fermi_level_percent": {"Gd 5d": 31, "Pt 5d": 18, "Ca 3d": 17, "Gd 4f": 1, "the rest": 32}, "states_at_the_fermi_level_per_eV_per_atom_of_its_element": {"Ca 3d": 0.26, "Gd 5d": 0.47, "Gd 4f": 0.022, "Pt 5d": 0.14}}, "structure": {"cell": {"a": 3.499, "c": 7.014}, "sites": [["Ca", "1a", 0, 0, 0], ["Gd", "1b", 0, 0, 0.5], ["Pt", "2h", 0.5, 0.5, 0.2657]], "relaxed_in": "r²SCAN", "starting_structure": "a calculated one from the Alexandria database"}, "ground_state": {"method": "r²SCAN", "program": "our DFT code", "energy_above_hull_meV_per_atom": 33, "magnetic_order": "antiferromagnetic", "kind_of_order_is_decided_in_this_method": false}, "notes_on_the_results": {"notes": ["Within 1.5 eV of the Fermi level the density of states, per eV and atom and averaged over about 0.1 eV, is highest (0.91) at the upper end of that range. Within 1.5 eV of the Fermi level it is lowest (0.16) at −0.75 eV.", "The remaining notes are on the crystal's structure and ground state.", "The crystal lies 33 meV per atom above another structure of this formula, one built by analogy with a form of GdLuPt₂, in space group Pmn2_1.", "The magnetic order is undecided, since the lowest states are too close to rank with confidence."]}, "run_times": {"this_property": ["Our DFT code, r²SCAN single point with density of states, 2 runs (16 atoms, 300 k-points, 1,083-point k-mesh for the density of states, spin-polarised): 88 s to 2.2 min each on 16 vCPUs (Intel Xeon).", "Of these, the runs added for the analysis of the shells (methods run: r²SCAN) used 23 vCPU-minutes.", "Of these, the runs added for the analysis of the Fermi level (methods run: r²SCAN) used 35 vCPU-minutes.", "A calculation may also rest on runs that weren't added for it."]}}